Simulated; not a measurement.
{"formula": "Eu5(PO4)3Cl", "space_group": "P6_3/m", "property": "band gap and magnetic moments under pressure", "method": {"name": "r²SCAN, from cells of slightly less and more volume with the shape and atoms relaxed, at 0 K", "program": "dft", "known_error": "In our tests of r²SCAN on nine mostly stiff crystals without moments, the gap's dE/d ln V was on average 1.0 eV from the measured one and its dE/dP 7 meV per GPa, though a soft crystal's error per GPa can be many times that, and those tests say nothing of a magnet's slopes."}, "notes": ["The remaining notes are on the crystal's structure and ground state.", "r²SCAN can make the volume of a compound of divalent Eu 5% too small.", "r²SCAN puts europium's filled 4f states too high, so the real gap may be much wider than r²SCAN's.", "r²SCAN can choose the wrong magnetic order, or give one to a crystal that really has none."], "structure": {"cell": {"a": 9.867, "c": 7.157}, "sites": [["Eu", "4f", "1/3", "2/3", 0.0021], ["Eu", "6h", 0.0085, 0.2548, 0.25], ["P", "6h", 0.4079, 0.3721, 0.25], ["O", "6h", 0.1436, 0.6646, 0.25], ["O", "6h", 0.5303, 0.1194, 0.25], ["O", "12i", 0.0921, 0.3586, 0.5754], ["Cl", "2b", 0, 0, 0]], "relaxed_in": "r²SCAN", "starting_structure": "a calculated one from the Materials Project"}, "values": {"gap_slope_with_pressure_meV_per_GPa": 19.2, "gap_slope_with_log_volume_eV": -1.48, "least_direct_gap_slope_with_log_volume_eV": -1.48, "log_moment_slope_with_log_volume": 0.01, "hydrostatic_bulk_modulus_GPa": 76.7}, "ground_state": {"method": "r²SCAN", "program": "dft", "energy_above_hull_meV_per_atom": 0, "band_gap_eV": 0.94, "magnetic_order": "ferromagnetic"}, "notes_on_the_results": {"notes": ["With 2% less and more volume (steps of 0.02 in ln V), and the shape and atoms relaxed, in the same magnetic order, the pressure changes by +1.63 and −1.44 GPa, which is a bulk modulus of 76.7 GPa. Each 1% of volume changes a by 0.41% and c by 0.19%.", "The r²SCAN gap changes by +27 meV when squeezed and by −32 meV when stretched, so dE/d ln V is −1.48 eV and dE/dP is 19.2 meV per GPa.", "The gap stays direct, so the least direct gap has nearly the same slope.", "The integral of the spin density's size, which is 1.69 μB per atom, changes by −0.02% when squeezed and by +0.02% when stretched, so d ln m/d ln V is 0.01. The net moment doesn't change."]}, "run_times": {"this_property": ["r²SCAN relaxation in a fixed cell, 7 runs (42 atoms, 96 k-points, spin-polarised): from 28 s (1 step) to 4.0 min (5 steps) on 16 vCPUs, summing to 13 min.", "r²SCAN single point with band energies, 3 runs (42 atoms, 96 k-points, bands at 21 k-points, spin-polarised): 66 to 93 s each on 16 vCPUs (Intel Xeon), summing to 4.1 min.", "Together these used 4.4 vCPU-hours."]}}